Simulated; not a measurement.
{"formula": "MoB2", "space_group": "P6_3/mmc", "property": "optical response and colour of a metal", "method": {"name": "r²SCAN", "program": "dft", "known_error": "In our tests on 21 metals, its reflectance near 633 nm missed the measured one by 4 percentage points in the median, but by 19 to 28 in copper, TiN and AuAl₂, and in an earlier test by 38 in VN."}, "notes": ["The spectrum is that of independent particles, without local fields or spin–orbit coupling. The free electrons' damping isn't calculated, but taken as 0.1 eV. The transitions between bands are smeared by 0.1 eV, and their lifetimes, which would smooth peaks and dips, are left out.", "A reflectance is a flat surface's at normal incidence, and the colour is that of its mirror reflection in daylight. They and ε are means over polarisations. The film is free-standing and has that mean ε, and the sunlight is AM1.5G. The sphere is far smaller than the wavelength, and a value for a range is a mean over photon energy.", "The lowest plasmon is taken as the first energy at which ε₁ rises through zero with an ε₂ under 2, or under 5 if that zero is sharp."], "structure": {"cell": {"a": 3.014, "c": 13.918}, "sites": [["Mo", "4f", "1/3", "2/3", 0.6364], ["B", "2b", 0, 0, 0.25], ["B", "2c", "1/3", "2/3", 0.25], ["B", "4f", "1/3", "2/3", 0.0228]], "relaxed_in": "r²SCAN", "starting_structure": "a calculated one from the Alexandria database"}, "values": {"unscreened_plasma_energy_of_free_electrons_eV": 5.41, "least_unscreened_plasma_energy_over_polarisations_eV": 4.84, "polarisation_of_plasmon_and_onset": "along c", "lowest_plasmon_eV": null, "interband_onset_eV": null, "reflectance_percent": {"450 nm": 45, "550 nm": 44, "633 nm": 51, "650 nm": 52}, "permittivity_at_633_nm": {"ε1": -3.6, "ε2": 15}, "interband_ε2": {"0.5 eV": 37, "0.75 eV": 79, "1 eV": 42, "1.25 eV": 30, "1.5 eV": 21, "2 eV": 14, "3 eV": 16, "5 eV": 9.8}, "plasmonic_quality_−ε1/ε2_at_633_nm": 0.24, "colour_CIELAB": {"L*": 73, "a*": 4, "b*": 1, "C*": 4}, "sunlight_absorbed_by_an_opaque_piece_percent": 43, "daylight_through_a_10_nm_film_percent": 34, "width_of_hyperbolic_range_eV": 0.0, "absorption_of_a_small_sphere_in_water_um2_per_um3": {"400 to 700 nm": 13, "700 to 1350 nm": 5.7}, "mean_interband_ε2_from_800_to_2500_nm": 44}, "ground_state": {"method": "r²SCAN", "program": "dft", "energy_above_hull_meV_per_atom": 0, "magnetic_order": "none"}, "notes_on_the_results": {"notes": ["The free electrons' plasma energy is 5.41 eV (4.8 across c and 6.4 along c). The plasmon is given for light polarised along c, where the crystal conducts best. That polarisation's ε₁ first rises through zero at 0.53 eV, but with an ε₂ of 95 that is too damped to count as a plasmon. That polarisation has no plasmon up to 24 eV.", "Up to 8 eV, the mean ε₂ of the transitions between bands has local peaks of 79 at 0.8 eV, 16 at 3.1 eV and 12 at 5.9 eV. For light polarised along c, the ε₂ of the transitions between bands is already over 1 at 0.3 eV, the lowest energy that is looked at, so no onset is given.", "At 633 nm, by axis, ε is 2.0 + 11i across c and −15 + 22i along c. Depending on the polarisation, it reflects 41% across c and 70% along c, a contrast of 29 points.", "The absorption of a small sphere of it in water has no strong, clear peak between 0.5 and 5 eV, but rises to 40 μm² per μm³ by 5 eV. The sphere's plasmon needs ε₁ near −3.5 and a small ε₂.", "From 5.84 eV to 7.29 eV, ε₁ is negative for one polarisation and positive for another, and that is the widest of several such stretches. But to count as hyperbolic it has to be larger in size than ε₂ in both, and no such range is 0.05 eV wide. Within that stretch it comes nearest at 6.08 eV, where ε is 3.2 + 9.6i across c and −5.9 + 15i along c."]}, "run_times": {"this_property": ["r²SCAN single point with independent-particle optics (12 atoms, 784 k-points, 59 empty bands): 17 min on 4 vCPUs (AMD EPYC)."]}}